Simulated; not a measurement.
{"formula": "CsNiPu2S4", "space_group": "Cmcm", "property": "electric field gradients and quadrupole couplings", "method": {"name": "r²SCAN", "program": "our DFT code", "known_error": "In our tests on 74 crystals, none a known magnet or with a U, 83 quadrupole couplings lay typically 10% from the measured ones, but small ones can be far off, and in four salts with nearly degenerate d orbitals Fe's Mössbauer splittings were mostly 1.6 to 3 times too large."}, "notes": ["The gradients are for atoms at rest. Vzz is the tensor's principal value of largest size. A coupling is the size of eQVzz/h, for the isotope's tabulated quadrupole moment Q (Stone, IAEA, INDC(NDS)-0833, 2021). A site's number counts its element's sites in the structure's order.", "Spin–orbit coupling is left out, which can move the gradients at and beside Pu. In our tests it moved some heavy elements' by next to nothing, and Bi's in Bi₂Se₃ by over half.", "The gradient at Ni is less sure than the known error says. In our repeats of gradients over 0.3 × 10²¹ V/m² that passed our other checks, our DFT code's and VASP's sizes differed by over a quarter at 17 of 48 sites of Ni and 12 of 44 of Ir, against 4% of all others.", "The gradients are those of the magnetic state, whose order, uneven filling of the orbitals or slight distortion can give a site a gradient or an asymmetry that the structure's symmetry forbids. Where it makes a site's atoms differ, the largest is given. An NQR line leaves out the hyperfine field of that order, which would split it.", "The remaining notes are on the crystal's structure and ground state.", "A partly filled 5f shell has several states in r²SCAN, and a calculation can end in one that is up to 0.1 eV per atom above the lowest, with another gap and another ranking of the magnetic orders. In our tests, r²SCAN's volumes for metals with moments on plutonium ran from 6% too small to 10% too large.", "The ground state's moments on plutonium are the spins alone, without the orbital moments that spin–orbit coupling brings. The real moments on plutonium, and their order, may be quite different, and in many such metals they vanish.", "DFT can miss strong correlation in the 5f bands of plutonium, so the real states at the Fermi level may be quite different.", "Without a U, r²SCAN can turn an insulating sulfide or selenide with moments into a metal, as r²SCAN did GaV₄S₈ in our tests, though most such metals had no gap in HSE06 either.", "r²SCAN can give a metal moments that are too large, or that the real one lacks, and can choose the wrong order."], "caution": "Some of these results are doubtful; see the notes after them.", "values": {"sites": {"Cs": {"Vzz_1e21_V_per_m2": 6.14, "asymmetry": 0.8, "isotope": "133Cs", "quadrupole_coupling_size_MHz": 0.509, "highest_NQR_line_MHz": 0.102}, "Ni": {"Vzz_1e21_V_per_m2": -7.25, "asymmetry": 0.79, "isotope": "61Ni", "quadrupole_coupling_size_MHz": 28.4, "highest_NQR_line_MHz": 15.6}, "Pu": {"Vzz_1e21_V_per_m2": null}, "S1": {"Vzz_1e21_V_per_m2": -1.31, "asymmetry": 0.36, "Vzz_axis": "at 82° to its shortest bond (to Pu)", "isotope": "33S", "quadrupole_coupling_size_MHz": 2.2, "highest_NQR_line_MHz": 1.13}, "S2": {"Vzz_1e21_V_per_m2": 4.73, "asymmetry": 0.85, "Vzz_axis": "along a", "isotope": "33S", "quadrupole_coupling_size_MHz": 7.94, "highest_NQR_line_MHz": 4.43}, "S3": {"Vzz_1e21_V_per_m2": 3.97, "asymmetry": 0.19, "Vzz_axis": "towards a neighbouring Ni", "isotope": "33S", "quadrupole_coupling_size_MHz": 6.66, "highest_NQR_line_MHz": 3.35}}}, "structure": {"cell": {"a": 4.055, "b": 14.299, "c": 13.815}, "sites": [["Cs", "4c", 0, 0.1017, 0.25], ["Ni", "4c", 0, 0.832, 0.25], ["Pu", "8f", 0, 0.366, 0.0574], ["S", "4a", 0, 0, 0], ["S", "4c", 0, 0.4086, 0.25], ["S", "8f", 0, 0.2538, 0.6104]], "relaxed_in": "r²SCAN", "starting_structure": "a calculated one from the Alexandria database"}, "ground_state": {"method": "r²SCAN", "program": "our DFT code", "energy_above_hull_meV_per_atom": 1, "magnetic_order": "ferrimagnetic", "kind_of_order_is_decided_in_this_method": false}, "notes_on_the_results": {"notes": ["In 10²¹ V/m², Vzz comes out as +9.59 (asymmetry 0.39) at Pu. That isn't given as a value, since the f shell may be partly filled, and this calculation can't be relied on for which of its orbitals are filled.", "By Löwdin's projections, S1's p orbital along the axis of Vzz holds 1.58 electrons, and the two across it 1.53 each on average; S2's p orbital along the axis of Vzz holds 1.52 electrons, and the two across it 1.56 each on average; S3's p orbital along the axis of Vzz holds 1.50 electrons, and the two across it 1.54 each on average. These counts move charge from anions to cations, so they compare only between sites with like neighbours, and to about 0.03 electron. In our tests an imbalance of under 0.2 electron followed the gradient poorly.", "At Cs and Ni, a coarser mesh of k-points may change the gradient by up to a quarter, or by 0.04 × 10²¹ V/m² where it is small.", "Where the asymmetry is near 1, Vzz's sign and axis say little.", "The remaining notes are on the crystal's structure and ground state.", "The magnetic order is undecided, since the lowest states are too close to rank with confidence."]}, "run_times": {"this_property": ["Our DFT code, r²SCAN single point with electric field gradients, 2 runs (16 atoms, spin-polarised): 81 s (240 k-points) and 4.8 min (576 k-points) on 16 vCPUs.", "Our DFT code, r²SCAN single point (16 atoms, 240 k-points, spin-polarised): 1.7 min on 16 vCPUs (AMD EPYC).", "Together these used 2.1 vCPU-hours."]}}